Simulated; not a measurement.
{"formula": "Ru3Rh5", "space_group": "Pmm2", "property": "Mössbauer parameters", "of": {"nucleus": "99Ru"}, "method": {"name": "r²SCAN", "program": "dft", "known_error": "In our tests its isomer shifts missed 11 measured ones by 0.06 mm/s on average, of a range of 1.9."}, "notes": ["The parameters are for atoms at rest. Velocities are for the γ ray of 89.4 keV. The coupling is eQVzz, for the excited level's tabulated quadrupole moment Q of +231 mb (Stone, IAEA, INDC(NDS)-0833, 2021). A site's number counts its element's sites in the structure's order.", "The isomer shift is against Ru metal, from the density at the nucleus by a straight line that is fitted to the measured shifts of 11 sites. Four of those are complex ions, which we calculated in salts of our own choice. We haven't compared this nucleus's calculated couplings with measured ones."], "values": {"sites": {"Ru1": {"isomer_shift_mm_per_s": -0.02, "quadrupole_coupling_mm_per_s": 0.09, "Vzz_1e21_V_per_m2": 1.18, "asymmetry": 0.76, "Vzz_axis": "along b"}, "Ru2": {"isomer_shift_mm_per_s": 0.0, "quadrupole_coupling_mm_per_s": -0.09, "Vzz_1e21_V_per_m2": -1.14, "asymmetry": 0.47, "Vzz_axis": "along b"}, "Ru3": {"isomer_shift_mm_per_s": -0.01, "quadrupole_coupling_mm_per_s": -0.06, "Vzz_1e21_V_per_m2": -0.72, "asymmetry": 0.8, "Vzz_axis": "along a (towards a neighbouring Ru)"}}, "mean_isomer_shift_mm_per_s": -0.01}, "structure": {"cell": {"a": 2.704, "b": 4.294, "c": 9.4}, "sites": [["Ru", "1a", 0, 0, 0], ["Ru", "1b", 0, 0.5, 0.1612], ["Ru", "1c", 0.5, 0, 0.2432], ["Rh", "1a", 0, 0, 0.4937], ["Rh", "1b", 0, 0.5, 0.6609], ["Rh", "1c", 0.5, 0, 0.7489], ["Rh", "1d", 0.5, 0.5, 0.4081], ["Rh", "1d", 0.5, 0.5, 0.9151]], "relaxed_in": "r²SCAN", "starting_structure": "a calculated one from the Alexandria database"}, "ground_state": {"method": "r²SCAN", "program": "dft", "energy_above_hull_meV_per_atom": 19, "magnetic_order": "none"}, "notes_on_the_results": {"notes": ["At Ru1, a coarser mesh of k-points changes the quadrupole coupling by 0.01 mm/s.", "By Löwdin's projections, Ru1's d orbitals hold 7.16 electrons, and dxy + dx²−y² − (dxz + dyz)/2 − dz² is +0.04, with z along the axis of Vzz; Ru2's d orbitals hold 7.15 electrons, and dxy + dx²−y² − (dxz + dyz)/2 − dz² is +0.02, with z along the axis of Vzz; Ru3's d orbitals hold 7.17 electrons, and dxy + dx²−y² − (dxz + dyz)/2 − dz² is −0.05, with z along the axis of Vzz. These counts move charge from anions to cations, so they compare only between sites with like neighbours, and to about 0.03 electron. A positive imbalance makes Vzz more positive, but uneven p orbitals, which aren't counted, often outweigh it."]}, "run_times": {"this_property": ["r²SCAN single point with electric field gradients, 2 runs (8 atoms): 19 s (1,650 k-points) and 39 s (3,528 k-points) on 16 vCPUs (AMD EPYC).", "r²SCAN single point (8 atoms, 784 k-points): 68 s on 4 vCPUs (AMD EPYC).", "Together these used 20 vCPU-minutes."]}}